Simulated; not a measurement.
{"formula": "ScMnGe", "space_group": "P-62m", "property": "surface energy and work function", "of": {"face": "(1 1 -2 1)", "terminations": ["MnGe, with Sc at 0.44 Å beneath it as cut", "2 Ge, with 2 Sc at 0.21 Å beneath it as cut"]}, "method": {"name": "r²SCAN on a slab", "program": "dft", "known_error": "In our r²SCAN tests on four faces of Fe and Ni, work functions were 0.25 to 1.0 eV too low, and Fe's mean surface energy matched measurement; other magnets' are untested."}, "notes": ["Those differ slightly, which adds to the error of any difference between the runs, and can by itself fail a check.", "The slab was started in the crystal's magnetic order, and no other was tried at the face.", "The surface stress is rough: in our test on one face of a metal, it went from 0.8 to 1.9 N/m with the mesh and the thickness.", "The moments are sizes, for each element's outermost atoms, however deep those lie. Each is within a sphere whose radius is about 0.4 of its atom's shortest bond, so a change in that bond at the face changes the value by that alone.", "The cut breaks 14.9 Sc–Mn (3.01 to 3.18 Å), 11.6 Sc–Ge (2.81 to 2.84 Å), 8.3 Mn–Ge (2.55 to 2.62 Å), 6.6 Sc–Sc (3.48 to 3.51 Å) and 3.3 Mn–Mn (2.81 to 2.83 Å) bonds per nm², for the two new faces together.", "The slab's two sides differ, so its energy and stress are their means, and any pair of numbers is in the order of the terminations.", "The slab is bare and stoichiometric. A learned potential (PET-OMat) chose its cut and starting positions, from which r²SCAN relaxed it, with its middle held. A reconstruction may have been missed, and no other thickness was tried.", "The remaining notes are on the crystal's structure and ground state.", "r²SCAN can give a metal moments that are too large, or that the real one lacks, and can choose the wrong order.", "r²SCAN's large moments on Mn made several metals' volumes over 5% too large in our tests."], "caution": "The crystal's structure or ground state is in some doubt; see the notes after the results.", "structure": {"cell": {"a": 6.725, "c": 3.966}, "sites": [["Sc", "3f", 0.4185, 0, 0], ["Mn", "3g", 0.7583, 0, 0.5], ["Ge", "1a", 0, 0, 0], ["Ge", "2d", "1/3", "2/3", 0.5]], "relaxed_in": "r²SCAN", "starting_structure": "a calculated one from the Materials Project", "slab": {"atoms": 72, "thickness_A": 10.3, "surface_cell": {"a": 10.41, "b": 11.61, "gamma": 89.8}}}, "values": {"mean_surface_energy_J_per_m2": 1.41, "work_function_eV": [3.83, 4.19], "mean_tensile_surface_stress_averaged_over_directions_N_per_m": 0.8, "outer_atoms_move_out_from_slab_middle_A": [{"Mn": -0.11, "Ge": 0.08}, {"Ge": 0.01}], "moment_within_spheres_of_topmost_atoms_μB": [{"Mn": 3.9}, {"Mn": 3.88}], "their_moment_within_spheres_in_the_crystal_μB": [{"Mn": 3.55}, {"Mn": 3.53}]}, "ground_state": {"method": "r²SCAN", "program": "dft", "energy_above_hull_meV_per_atom": 0, "magnetic_order": "antiferromagnetic"}, "notes_on_the_results": {"notes": ["The remaining notes are on the crystal's structure and ground state.", "In its magnetic order, a distortion strains the crystal by up to 0.4% and shifts atoms by up to 0.03 Å, which is averaged out in the structure that is given."]}, "run_times": {"this_property": ["The learned potential PET-OMat, first guess at the structure, which DFT may not use (18 atoms): 7 s on 4 vCPUs (Intel Xeon).", "The learned potential PET-OMat, screening and relaxations of candidate slabs, 3 runs (at most 96 atoms): from 44 s (1 face) to 2.8 min (9 faces) on 16 vCPUs, summing to 4.4 min.", "r²SCAN relaxation in a fixed cell (72 atoms, 16 k-points, spin-polarised, cell with vacuum, 6 steps): 10 min on 32 vCPUs (AMD EPYC).", "r²SCAN relaxation in a fixed cell, 3 runs (spin-polarised, cell with vacuum): from 89 s (18 atoms, 60 k-points, 5 steps) to 5.3 min (54 atoms, 24 k-points, 6 steps) on 16 vCPUs (AMD EPYC), summing to 8.4 min.", "r²SCAN single point (72 atoms, 30 k-points, spin-polarised, cell with vacuum): 43 min on 32 vCPUs (AMD EPYC).", "r²SCAN single point, 6 runs (spin-polarised): from 80 s (18 atoms, 126 k-points, cell with vacuum) to 5.0 min (54 atoms, 45 k-points, cell with vacuum) on 16 vCPUs (AMD EPYC), summing to 15 min.", "Together these used 36 vCPU-hours.", "These runs were for 4 cuts of its faces together."]}}